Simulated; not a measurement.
{"formula": "PbEr2S4", "space_group": "Pnma", "property": "electric field gradients and quadrupole couplings", "method": {"name": "r²SCAN", "program": "our DFT code", "known_error": "In our tests on 74 crystals, 83 quadrupole couplings of various elements lay typically 10% from the measured ones, and within 25% four times in five, though small ones can be far off."}, "notes": ["The gradients are for atoms at rest. Vzz is the tensor's principal value of largest size. A coupling is the size of eQVzz/h, for the isotope's tabulated quadrupole moment Q (Stone, IAEA, INDC(NDS)-0833, 2021). A site's number counts its element's sites in the structure's order.", "Spin–orbit coupling is left out, which can move the gradients at and beside Pb. In our tests it moved some heavy elements' by next to nothing, and Bi's in Bi₂Se₃ by over half.", "We haven't compared a gradient at Pb with measurement, so the known error doesn't cover it.", "Any hyperfine field from the 4f moments of Er is left out.", "The remaining notes are on the crystal's structure and ground state.", "Er is calculated as trivalent, with its 4f electrons held in the core, so their moment and levels are left out. Its PAW file is pslibrary's, regenerated with an added f projector that was set by agreement with VASP.", "The gap in r²SCAN is usually too narrow, but the 4f levels that are left out, above all Pr's and Tb's, can really lie inside a wide gap, and make the real one narrower still.", "With spin–orbit coupling a gap in r²SCAN is usually too narrow, so it needn't be nearer the real one than the gap without.", "The ground state's values with spin–orbit coupling are our DFT code's without it, plus the changes that VASP finds in r²SCAN, since our DFT code can't add it with our PAW files that hold 4f electrons in the core."], "caution": "The crystal's structure or ground state is in some doubt; see the notes after the results.", "values": {"sites": {"Pb": {"Vzz_1e21_V_per_m2": -4.95, "asymmetry": 0.54}, "Er1": {"Vzz_1e21_V_per_m2": null}, "Er2": {"Vzz_1e21_V_per_m2": null}, "S1": {"Vzz_1e21_V_per_m2": -2.44, "asymmetry": 0.25, "Vzz_axis": "at 33° to its shortest bond (to Er)", "isotope": "33S", "quadrupole_coupling_size_MHz": 4.09, "highest_NQR_line_MHz": 2.07}, "S2": {"Vzz_1e21_V_per_m2": -3.13, "asymmetry": 0.63, "Vzz_axis": "towards a neighbouring Er", "isotope": "33S", "quadrupole_coupling_size_MHz": 5.25, "highest_NQR_line_MHz": 2.8}, "S3": {"Vzz_1e21_V_per_m2": -3.65, "asymmetry": 0.22, "Vzz_axis": "towards a neighbouring Er", "isotope": "33S", "quadrupole_coupling_size_MHz": 6.12, "highest_NQR_line_MHz": 3.08}, "S4": {"Vzz_1e21_V_per_m2": 4.18, "asymmetry": 0.55, "Vzz_axis": "at 81° to its shortest bond (to Er)", "isotope": "33S", "quadrupole_coupling_size_MHz": 7.01, "highest_NQR_line_MHz": 3.68}}}, "structure": {"cell": {"a": 11.982, "b": 3.939, "c": 14.298}, "sites": [["Pb", "4c", 0.2251, 0.25, 0.163], ["Er", "4c", 0.0607, 0.25, 0.3907], ["Er", "4c", 0.0835, 0.25, 0.8994], ["S", "4c", 0.0878, 0.25, 0.5766], ["S", "4c", 0.2942, 0.25, 0.8306], ["S", "4c", 0.3734, 0.25, 0.527], ["S", "4c", 0.4827, 0.25, 0.2876]], "relaxed_in": "r²SCAN", "starting_structure": "a calculated one from the Materials Project"}, "ground_state": {"method": "r²SCAN", "program": "our DFT code", "energy_above_hull_meV_per_atom": 0, "magnetic_order_without_4f_moments": "none"}, "notes_on_the_results": {"notes": ["In 10²¹ V/m², Vzz comes out as +6.29 (asymmetry 0.68) at Er1 and +2.03 (asymmetry 0.62) at Er2. That isn't given as a value, since the 4f electrons are frozen as a round shell, which leaves out their own gradient.", "By Löwdin's projections, S2's p orbital along the axis of Vzz holds 1.64 electrons, and the two across it 1.59 each on average; S3's p orbital along the axis of Vzz holds 1.66 electrons, and the two across it 1.57 each on average; S4's p orbital along the axis of Vzz holds 1.55 electrons, and the two across it 1.63 each on average. These counts move charge from anions to cations, so they compare only between sites with like neighbours, and to about 0.03 electron. In our tests an imbalance of under 0.2 electron followed the gradient poorly.", "The remaining notes are on the crystal's structure and ground state.", "The ground state's band edges weren't searched for again with spin–orbit coupling, so its gap with that may be too wide."]}, "run_times": {"this_property": ["Our DFT code, r²SCAN single point with electric field gradients (28 atoms, 56 k-points): 22 s on 16 vCPUs (AMD EPYC).", "Our DFT code, r²SCAN single point (28 atoms, 56 k-points): 33 s on 16 vCPUs (AMD EPYC).", "Together these used 15 vCPU-minutes."]}}